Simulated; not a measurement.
{"formula": "LiAlCr4Te8", "space_group": "F-43m", "property": "magnetocrystalline anisotropy and orbital moments", "method": {"name": "r²SCAN with spin–orbit coupling, by second variation with a local stand-in for r²SCAN's exchange–correlation kernel in the spins' response", "program": "dft", "known_error": "We haven't tested its orbital moments against measurements."}, "notes": ["These values belong to the calculated collinear order, which may well not be the real one, and another order would have others.", "The crystal and its order are cubic, so to second order in the coupling no direction is favoured. The fourth-order constant that is left isn't calculated.", "Orbital moments are means over a site's atoms, within atomic spheres, in second variation, and positive where parallel to the atom's spin.", "The finest k-mesh has 64 points, with 202 empty bands and a smearing of 0.05 eV.", "An element's sites are numbered as they come in the structure.", "The remaining notes are on the crystal's structure and ground state.", "r²SCAN+rVV10 can choose the wrong magnetic order, or give one to a crystal that really has none."], "caution": "The crystal's structure or ground state is in some doubt; see the notes after the results.", "structure": {"cell": {"a": 11.415}, "sites": [["Li", "4a", 0, 0, 0], ["Al", "4c", 0.25, 0.25, 0.25], ["Cr", "16e", 0.6287, 0.6287, 0.6287], ["Te", "16e", 0.384, 0.384, 0.384], ["Te", "16e", 0.8646, 0.8646, 0.8646]], "relaxed_in": "r²SCAN+rVV10", "starting_structure": "a calculated one, made by putting other elements into a structure from the Materials Project or the Crystallography Open Database and relaxing it with the learned potential PET-OMat"}, "values": {"anisotropy_constant_MJ_per_m3": null, "spin_magnetisation_T": 0.38, "orbital_moments_μB": {"spins along a": {"Al": 0.003, "Cr": 0.018, "Te1": 0.006, "Te2": 0.012}}}, "ground_state": {"method": "r²SCAN+rVV10", "program": "dft", "energy_above_hull_meV_per_atom": 12, "magnetic_order": "ferromagnetic", "kind_of_order_is_decided_in_this_method": false}, "notes_on_the_results": {"notes": ["Spin–orbit coupling is added to the collinear state by second variation. In r²SCAN the spin moments within atomic spheres are Cr 3.14, Te1 −0.09, Te2 −0.17 μB. Without spin–orbit coupling, and on a rough k-mesh, the gap is about 0.3 eV.", "The remaining notes are on the crystal's structure and ground state.", "The magnetic order is undecided, since the lowest states are too close to rank with confidence.", "The gap depends on the order: in r²SCAN+rVV10 and on the same k-points, another state, with opposed spins and no net moment, has a gap that is 0.30 eV wider.", "Calculated moments can open a gap as narrow as this crystal's in one that is really a metal, as r²SCAN's do in TaSe₂, though a real gap may also be wider."]}, "run_times": {"this_property": ["r²SCAN single point with force-theorem magnetic anisotropy (14 atoms, 4×4×4 k-mesh, spin-polarised): 4.5 min on 4 vCPUs (Intel Xeon)."]}}